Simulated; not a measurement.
{"formula": "Mn2Rh3Si", "space_group": "Cmmm", "property": "magnetic moments under pressure", "method": {"name": "r²SCAN, from cells of slightly less and more volume with the shape and atoms relaxed, at 0 K", "program": "dft", "known_error": "In our tests of r²SCAN on three strongly magnetic metals, the net moment's fall with pressure was within 12% of the measured one in two of them, but three times too small in YFe₂, and in 29 crystals whose d ln m/d ln V was 1 or more, another meta-GGA found no magnetic order in half, and typically differed by a factor of two in the rest."}, "notes": ["r²SCAN can give V, Cr or Mn moments that are too large, or that the real metal lacks, and may then make it far too soft. In one test, on ten metals in which a third or more of the atoms were of those elements and had at least 1 μB, three bulk moduli were 24 to 43% below the measured ones, and the rest within 18%.", "The remaining notes are on the crystal's structure and ground state.", "r²SCAN can give a metal moments that are too large, or that the real one lacks, and can choose the wrong order.", "r²SCAN's large moments on Mn made several metals' volumes over 5% too large in our tests."], "structure": {"cell": {"a": 4.221, "b": 12.678, "c": 6.056}, "sites": [["Mn", "2a", 0, 0, 0], ["Mn", "2d", 0, 0, 0.5], ["Mn", "4i", 0, 0.3336, 0], ["Rh", "4l", 0, 0.5, 0.2597], ["Rh", "8n", 0, 0.1718, 0.2686], ["Si", "4j", 0, 0.3398, 0.5]], "relaxed_in": "r²SCAN", "starting_structure": "a calculated one from the Alexandria database"}, "values": {"log_moment_slope_with_log_volume": 0.32, "hydrostatic_bulk_modulus_GPa": 197}, "ground_state": {"method": "r²SCAN", "program": "dft", "energy_above_hull_meV_per_atom": 0, "magnetic_order": "ferromagnetic"}, "notes_on_the_results": {"notes": ["With 2% less and more volume (steps of 0.02 in ln V), and the shape and atoms relaxed, in the same magnetic order, the pressure changes by +4.14 and −3.73 GPa, which is a bulk modulus of 197 GPa. Each 1% of volume changes a by 0.31%, b by 0.29% and c by 0.40%.", "The integral of the spin density's size, which is 1.64 μB per atom, changes by −0.64% when squeezed and by +0.63% when stretched, so d ln m/d ln V is 0.32. The net moment changes by −0.054 and +0.054 μB per formula unit."]}, "run_times": {"this_property": ["r²SCAN relaxation in a fixed cell, 6 runs (12 atoms, 540 k-points, spin-polarised): from 13 s (2 steps) to 72 s (4 steps) on 16 vCPUs, summing to 3.4 min."]}}